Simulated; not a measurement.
{"formula": "La3Pt2ZnIn3", "space_group": "P-62m", "property": "electric field gradients and quadrupole couplings", "method": {"name": "r²SCAN", "program": "dft", "known_error": "These runs use's own PAW data, which differ from the ground state's."}, "notes": ["The gradients are for atoms at rest. Vzz is the tensor's principal value of largest size. A coupling is the size of eQVzz/h, for the isotope's tabulated quadrupole moment Q (Stone, IAEA, INDC(NDS)-0833, 2021).", "Spin–orbit coupling is left out, which can move the gradients at and beside Pt and In. In our tests it moved some heavy elements' by next to nothing, and Bi's in Bi₂Se₃ by over half.", "We haven't compared a gradient at Pt with measurement, so the known error doesn't cover it."], "caution": "Some of these results are doubtful; see the notes after them.", "structure": {"cell": {"a": 7.757, "c": 4.177}, "sites": [["La", "3f", 0.4201, 0, 0], ["Pt", "2d", "1/3", "2/3", 0.5], ["Zn", "1a", 0, 0, 0], ["In", "3g", 0.7556, 0, 0.5]], "relaxed_in": "r²SCAN", "starting_structure": "a guess, made by putting other elements into another crystal's structure, and relaxing or resizing it with learned potentials"}, "values": {"sites": {"La": {"Vzz_1e21_V_per_m2": -8.03, "asymmetry": 0.38, "isotope": "139La", "quadrupole_coupling_size_MHz": 40.0, "highest_NQR_line_MHz": 8.45}, "Pt": {"Vzz_1e21_V_per_m2": 39.2, "asymmetry": 0.0, "Vzz_axis": "along c"}, "Zn": {"Vzz_1e21_V_per_m2": -1.56, "asymmetry": 0.0, "isotope": "67Zn", "quadrupole_coupling_size_MHz": 4.6, "highest_NQR_line_MHz": 1.38}, "In": {"Vzz_1e21_V_per_m2": -5.86, "asymmetry": 0.8, "isotope": "115In", "quadrupole_coupling_size_MHz": 109, "highest_NQR_line_MHz": 17.2}}}, "ground_state": {"method": "r²SCAN", "program": "dft", "energy_above_hull_meV_per_atom": 0, "magnetic_order": "none"}, "notes_on_the_results": {"notes": ["By Löwdin's projections in the DFT code, Pt's d orbitals hold 9.01 electrons, and dxy + dx²−y² − (dxz + dyz)/2 − dz² is +0.03, with z along the axis of Vzz. These counts move charge from anions to cations, so they compare only between sites with like neighbours, and to about 0.03 electron. A positive imbalance makes Vzz more positive, but uneven p orbitals, which aren't counted, often outweigh it.", "The gradient at Pt is what is left of large parts that cancel.", "At La, Zn and In, a coarser mesh of k-points may change the gradient by up to a quarter, or by 0.04 × 10²¹ V/m² where it is small.", "Where the asymmetry is near 1, Vzz's sign and axis say little."]}, "run_times": {"this_property": ["r²SCAN single point with electric field gradients (9 atoms, 2,420 k-points): 68 s on 4 vCPUs (Intel Xeon).", "r²SCAN single point with electric field gradients on a coarser k-mesh as a check (9 atoms, 960 k-points): 86 s on 4 vCPUs (Intel Xeon).", "r²SCAN single point (9 atoms, 588 k-points): 42 s on 4 vCPUs (AMD EPYC).", "Together these used 13 vCPU-minutes."]}}